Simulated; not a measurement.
{"formula": "Ba3MnSb2O9", "space_group": "C2/c", "property": "electronic permittivity and Born charges", "method": {"name": "HSE06 perturbation theory, with the ions held, on the structure from r²SCAN+U (U = 1.7 eV on Mn), in its magnetic order", "program": "dft", "known_error": "In our tests of HSE06 on 15 magnetic insulators, beside four in which it gave no value or didn't finish, the electronic permittivity was typically 6% from the measured one, and no crystal's mean error was much over 10%, except in two compounds of Eu, whose values were 20 and 51% too high."}, "notes": ["The indices and the reflectance, at normal incidence, hold well below the gap and above the vibrations, and the polarisability is by Clausius and Mossotti's relation. A single permittivity is a mean over directions, and the single index and the reflectance follow from the mean electronic permittivity. The principal indices are listed lowest first, and the birefringence is their spread.", "Tensors have x along a and y in the plane of a and b, and a Born tensor is that of the atom at its site's listed position, with a row for each direction of the field. An element's sites are numbered in the structure's order.", "The structure's stability wasn't tested in HSE06.", "The values leave out spin–orbit coupling.", "The remaining notes are on the crystal's structure and ground state.", "In our tests on oxides of divalent Mn or Ni, the gap in r²SCAN with a U was mostly too narrow, by up to 1.8 eV.", "r²SCAN+U can choose the wrong magnetic order, or give one to a crystal that really has none."], "caution": "Some of these results are doubtful; see the notes after them.", "structure": {"cell": {"a": 5.917, "b": 10.242, "c": 14.63, "beta": 90.76}, "sites": [["Ba", "4e", 0, 0.0014, 0.25], ["Ba", "8f", 0.0052, 0.333, 0.5889], ["Mn", "4a", 0, 0, 0], ["Sb", "8f", 0.0087, 0.3337, 0.1526], ["O", "4e", 0, 0.4813, 0.25], ["O", "8f", 0.0188, 0.171, 0.0858], ["O", "8f", 0.2245, 0.4144, 0.4219], ["O", "8f", 0.2209, 0.2602, 0.2555], ["O", "8f", 0.2382, 0.0855, 0.9076]], "relaxed_in": "r²SCAN+U (U = 1.7 eV on Mn)", "starting_structure": "a calculated one from the Materials Project"}, "values": {"electronic_permittivity": 3.81, "refractive_index": 1.95, "principal_refractive_indices": [1.94, 1.941, 1.976], "birefringence": 0.036, "reflectance_below_the_gap": 0.104, "electronic_polarisability_Å3_per_formula_unit": 25.6, "electronic_permittivity_tensor": [[3.76, 0, 0.01], [0, 3.77, 0], [0.01, 0, 3.9]], "born_charges_e": [{"site": "Ba1", "mean": 2.73, "tensor": [[2.79, 0, 0.14], [0, 2.8, 0], [0.09, 0, 2.59]]}, {"site": "Ba2", "mean": 2.8, "tensor": [[2.85, 0.01, 0], [0.01, 2.85, -0.01], [-0.02, -0.02, 2.71]]}, {"site": "Mn", "mean": 2.77, "tensor": [[2.8, 0.01, -0.04], [0.01, 2.78, -0.01], [0.03, 0, 2.74]]}, {"site": "Sb", "mean": 4.21, "tensor": [[3.87, 0, -0.03], [0.01, 3.88, -0.01], [-0.03, 0, 4.88]]}, {"site": "O1", "mean": -2.16, "tensor": [[-1.78, 0, 0.08], [0, -2.1, 0], [0.06, 0, -2.61]]}, {"site": "O2", "mean": -2.17, "tensor": [[-1.87, 0.02, 0.01], [0.03, -2.54, -0.41], [0.02, -0.39, -2.1]]}, {"site": "O3", "mean": -2.17, "tensor": [[-2.33, -0.28, -0.39], [-0.29, -2.03, -0.24], [-0.35, -0.21, -2.15]]}, {"site": "O4", "mean": -2.16, "tensor": [[-2.01, 0.14, -0.02], [0.14, -1.85, 0.05], [-0.03, 0.05, -2.61]]}, {"site": "O5", "mean": -2.19, "tensor": [[-2.42, -0.31, 0.33], [-0.32, -2.04, 0.19], [0.32, 0.16, -2.09]]}]}, "ground_state": {"method": "r²SCAN+U", "program": "dft", "energy_above_hull_meV_per_atom": 0, "magnetic_order": "antiferromagnetic"}, "notes_on_the_results": {"notes": ["The field's k-mesh was a little too coarse. So HSE06's response is corrected by half of the change that PBEsol+U shows from that mesh to a converged one, since HSE06's electronic permittivity changed by about that share in our tests. Uncorrected, the mean electronic permittivity is 3.79.", "The remaining notes are on the crystal's structure and ground state.", "A non-collinear magnetic order, of which none was calculated, is likely to be lower."]}, "run_times": {"this_property": ["HSE06 single point (60 atoms, 6 k-points, spin-polarised): 2.0 min on 16 vCPUs (AMD EPYC).", "HSE06 DFPT permittivity and Born charges with their ground state (60 atoms, 6 k-points, spin-polarised): 2.0 h on 32 vCPUs (AMD EPYC).", "PBEsol+U single point, 2 runs (60 atoms, spin-polarised): 23 s (12 k-points) and 54 s (48 k-points) on 16 vCPUs (AMD EPYC).", "PBEsol+U single point with band energies, 2 runs (60 atoms, 48 k-points, spin-polarised): 47 s (bands at 5 k-points) and 2.9 min (bands at 46 k-points) on 16 vCPUs (AMD EPYC).", "PBEsol+U DFPT permittivity and Born charges with their ground state (60 atoms, 6 k-points, spin-polarised): 15 min on 16 vCPUs (AMD EPYC).", "PBEsol+U DFPT permittivity and Born charges with their ground state (60 atoms, 24 k-points, 64-point k-mesh for the field's response in a reduced basis, spin-polarised): 23 min on 32 vCPUs (AMD EPYC).", "Together these used 82 vCPU-hours."]}}